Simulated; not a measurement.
{"formula": "MgCd3Te4", "space_group": "P-43m", "property": "piezoelectric response", "method": {"name": "r²SCAN+rVV10, from the Berry phases and stresses of strained cells, the Born charges and the vibrations at Γ, at 0 K, with the response to a field in r²SCAN", "program": "dft", "known_error": "In our tests of r²SCAN on three crystals like wurtzite, d₃₃ was 2 to 20% from the measured one, and a soft crystal's coefficients, or those whose electrons' and atoms' parts largely cancel, can be much further off."}, "notes": ["The coefficients are the independent ones of one domain, in Voigt's notation, with x along a and y in the plane of a and b. e is for a held strain, and d for a free crystal.", "The values leave out spin–orbit coupling.", "The remaining notes are on the crystal's structure and ground state.", "The gap in r²SCAN+rVV10 is typically 20 to 30% too narrow, by our tests.", "With spin–orbit coupling a gap in r²SCAN+rVV10 is usually too narrow, so it needn't be nearer the real one than the gap without."], "caution": "Some of these results are doubtful; see the notes after them.", "structure": {"cell": {"a": 6.496}, "sites": [["Mg", "1a", 0, 0, 0], ["Cd", "3c", 0, 0.5, 0.5], ["Te", "4e", 0.2472, 0.2472, 0.2472]], "relaxed_in": "r²SCAN+rVV10", "starting_structure": "an ordered model of a disordered alloy, made by putting other elements into a structure from the Materials Project or the Crystallography Open Database and relaxing it with the learned potential PET-OMat"}, "values": {"largest_longitudinal_e_C_per_m2": 0.13, "largest_longitudinal_d_pC_per_N": 3.3, "largest_shear_d_pC_per_N": 5.7, "size_of_hydrostatic_d_pC_per_N": 0.0, "largest_longitudinal_g_mV_m_per_N": 39.2, "largest_thickness_coupling_k2_percent": 0.3, "largest_shear_thickness_coupling_k2_percent": 0.7, "largest_clamped_film_e31f_C_per_m2": 0.12, "largest_harvesting_figure_GPa": 0.2, "e_C_per_m2": {"e14": 0.11}, "d_pC_per_N": {"d14": 5.7}, "elastic_constants_GPa": {"C11": 52.2, "C12": 36.5, "C44": 19.0}}, "ground_state": {"method": "r²SCAN+rVV10", "program": "dft", "energy_above_hull_meV_per_atom": 2, "magnetic_order": "none"}, "notes_on_the_results": {"notes": ["The longitudinal e is largest in size along [111], at +0.13 C/m². Of that, −0.64 comes from the electrons with the atoms held, and +0.77 from the atoms' shifts, to which the vibration at 142 cm⁻¹ (54% Te and 46% Cd, by kinetic energy) gives +0.42.", "A plate's most nearly longitudinal thickness vibration has a coupling k² of up to 0.3%, with the plate's normal along [111]. Along it, the static permittivity with the cell held is 9.5, and the stiffness against stretching is 67 GPa. A shear thickness vibration's k² is up to 0.7%, with the normal along [110]. Its motion is along (x, y, z) = (0.00, 0.00, 1.00), with an e of 0.11 C/m² in size and a stiffness at zero field of 19.0 GPa. The static permittivity along that normal is 9.5.", "In a film that its substrate holds in the plane, the transverse coefficient e₃₁,f, which is the charge on its faces for a stretch in the plane, is up to 0.12 C/m² in size, with the film's normal along [111]. With that normal, e₃₁,f is −0.12 C/m² for any stretch in the plane. Of the −0.12, +0.60 comes from the electrons with the atoms held, and −0.72 from the atoms' shifts, to which the vibration at 142 cm⁻¹ (54% Te and 46% Cd, by kinetic energy) gives −0.39. The harvesting figure e₃₁,f²/ε is up to 0.2 GPa, with the normal along [111], where the film's relative permittivity is 9.5.", "In size, the largest longitudinal d is 3.3 pC/N, along [111]. The largest voltage coefficient g of a plate with electrodes on its faces, which is d over the free crystal's permittivity, both along its normal, is 39.2 mV m/N, along [111]. The largest shear coefficient of any cut is 5.7 pC/N in size, with the field along [001], and the shear in the plane normal to the field. The crystal isn't polar, so an equal pressure on all sides gives no polarisation.", "The electrons' and the atoms' parts largely cancel, so e and the figures that follow from it are rough."]}, "run_times": {"this_property": ["r²SCAN+rVV10 finite-difference Γ-point phonons with their ground state (8 atoms, 54 k-points): 17 s on 16 vCPUs (AMD EPYC).", "r²SCAN DFPT permittivity and Born charges with their ground state (8 atoms, 54 k-points, 54-point k-mesh for the density and further k-points of its own for the field's response): 72 s on 4 vCPUs (AMD EPYC).", "r²SCAN+rVV10 single point with Berry-phase polarisation, 3 runs (8 atoms, 5×5×5 k-mesh): 32 to 54 s each on 4 vCPUs (AMD EPYC), summing to 2.3 min.", "Together these used 19 vCPU-minutes."]}}